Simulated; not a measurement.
{"formula": "SrV3O7", "space_group": "Pmmn", "property": "electronic permittivity and Born charges", "method": {"name": "HSE06 perturbation theory, with the ions held, on the structure from r²SCAN+U (U = 1 eV on V), in its magnetic order", "program": "dft", "known_error": "In our tests of HSE06 on 15 magnetic insulators, beside four in which it gave no value or didn't finish, the electronic permittivity was typically 6% from the measured one, and no crystal's mean error was much over 10%, except in two compounds of Eu, whose values were 20 and 51% too high."}, "notes": ["The indices and the reflectance, at normal incidence, hold well below the gap and above the vibrations, and the polarisability is by Clausius and Mossotti's relation. A single permittivity is a mean over directions, and the single index and the reflectance follow from the mean electronic permittivity. The principal indices are listed lowest first, and the birefringence is their spread.", "Tensors have x along a and y in the plane of a and b, and a Born tensor is that of the atom at its site's listed position, with a row for each direction of the field. An element's sites are numbered in the structure's order.", "The structure's stability wasn't tested in HSE06.", "The remaining notes are on the crystal's structure and ground state.", "r²SCAN+U can choose the wrong magnetic order, or give one to a crystal that really has none.", "A U can give moments to a compound with one d electron that really has none, as it does the metal SrVO₃, and VO₂, whose ions really pair."], "structure": {"origin_choice": 2, "cell": {"a": 5.271, "b": 10.495, "c": 5.4}, "sites": [["Sr", "2a", 0.25, 0.25, 0.1446], ["V", "2b", 0.25, 0.75, 0.4094], ["V", "4e", 0.25, 0.0167, 0.622], ["O", "2b", 0.25, 0.75, 0.1084], ["O", "4e", 0.25, 0.049, 0.9143], ["O", "8g", 0.0132, 0.6205, 0.5385]], "relaxed_in": "r²SCAN+U (U = 1 eV on V)", "starting_structure": "a measured one from the Crystallography Open Database"}, "values": {"electronic_permittivity": 3.5, "refractive_index": 1.87, "principal_refractive_indices": [1.857, 1.859, 1.893], "birefringence": 0.036, "reflectance_below_the_gap": 0.092, "electronic_polarisability_Å3_per_formula_unit": 16.2, "electronic_permittivity_tensor": [[3.46, 0, 0], [0, 3.58, 0], [0, 0, 3.45]], "born_charges_e": [{"site": "Sr", "mean": 2.73, "tensor": [[2.32, 0, 0], [0, 2.79, 0], [0, 0, 3.09]]}, {"site": "V1", "mean": 3.41, "tensor": [[2.95, 0, 0], [0, 4.4, 0], [0, 0, 2.89]]}, {"site": "V2", "mean": 3.27, "tensor": [[3.61, 0, 0], [0, 3.01, 0.44], [0, 0.15, 3.2]]}, {"site": "O1", "mean": -1.41, "tensor": [[-0.94, 0, 0], [0, -0.78, 0], [0, 0, -2.5]]}, {"site": "O2", "mean": -1.52, "tensor": [[-0.74, 0, 0], [0, -1.13, -0.84], [0, -0.55, -2.67]]}, {"site": "O3", "mean": -2.06, "tensor": [[-2.51, -0.47, -0.25], [-0.41, -2.54, 0.15], [-0.15, 0.05, -1.13]]}]}, "ground_state": {"method": "r²SCAN+U", "program": "dft", "energy_above_hull_meV_per_atom": 10, "magnetic_order": "antiferromagnetic"}, "run_times": {"this_property": ["HSE06 single point (22 atoms, 18 k-points, spin-polarised): 1.7 min on 16 vCPUs (AMD EPYC).", "HSE06 DFPT permittivity and Born charges with their ground state (22 atoms, 18 k-points, spin-polarised): 15 min on 16 vCPUs (AMD EPYC).", "Together these used 4.3 vCPU-hours."]}}